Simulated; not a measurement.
{"formula": "Sc6FeCu5", "space_group": "Immm", "property": "magnetic moments under pressure", "method": {"name": "r²SCAN, from cells of slightly less and more volume with the shape and atoms relaxed, at 0 K", "program": "dft", "known_error": "In our tests of r²SCAN on three strongly magnetic metals, the net moment's fall with pressure was within 12% of the measured one in two of them, but three times too small in YFe₂, and in 29 crystals whose d ln m/d ln V was 1 or more, another meta-GGA found no magnetic order in half, and typically differed by a factor of two in the rest."}, "notes": ["The remaining notes are on the crystal's structure and ground state.", "r²SCAN puts the magnetic metals Cr, Fe and Co too low in energy beside many of their compounds, so one that has been made can seem unstable, most of all where that element is among its competing phases.", "r²SCAN can give a metal moments that are too large, or that the real one lacks, and can choose the wrong order."], "values": {"log_moment_slope_with_log_volume": 2.71, "hydrostatic_bulk_modulus_GPa": 92.5}, "structure": {"cell": {"a": 4.567, "b": 6.426, "c": 13.721}, "sites": [["Sc", "4g", 0, 0.2436, 0], ["Sc", "8l", 0, 0.2535, 0.3359], ["Fe", "2b", 0, 0.5, 0.5], ["Cu", "2c", 0.5, 0.5, 0], ["Cu", "4i", 0, 0, 0.165], ["Cu", "4j", 0.5, 0, 0.3329]], "relaxed_in": "r²SCAN", "starting_structure": "a calculated one from the Alexandria database"}, "ground_state": {"method": "r²SCAN", "program": "dft", "energy_above_hull_meV_per_atom": 46, "magnetic_order": "antiferromagnetic"}, "notes_on_the_results": {"notes": ["With 2% less and more volume (steps of 0.02 in ln V), and the shape and atoms relaxed, in the same magnetic order, the pressure changes by +1.93 and −1.77 GPa, which is a bulk modulus of 92.5 GPa. Each 1% of volume changes a by 0.33%, b by 0.35% and c by 0.32%.", "The integral of the spin density's size, which is 0.23 μB per atom, changes by −5.41% when squeezed and by +5.42% when stretched, so d ln m/d ln V is 2.71."]}, "run_times": {"this_property": ["r²SCAN relaxation in a fixed cell, 7 runs (24 atoms, 240 k-points, spin-polarised): from 1.7 min (1 step) to 6.1 min (3 steps) on 16 vCPUs (Intel Xeon), summing to 30 min."]}}